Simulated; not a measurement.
{"material": "amorphous Nb₀.₇Ga₀.₃O₂.₂ on Si", "family": "amorphous insulators on silicon, germanium and other cubic channels", "design": {"channel": "Si", "host": "Nb", "guest": "Ga", "share": 0.3, "nitrogen": 0}, "what": "one periodic stack of amorphous Nb₀.₇Ga₀.₃O₂.₂ and Si(001), with two interfaces", "formula": "Ga11Nb25O95Si88", "method": "A stack is periodic, with two abrupt interfaces on Si(001), and has no native oxide, interlayer, hydrogen or fixed charge. The insulator has just enough extra anions to take the electrons of the faces' cut bonds. The insulator was melted and quenched between the faces by the learned potential PET-MAD, with every mass set to 25 u, under restraints that keep the channel whole, its back bonds free of anions, the anions apart and the film unpolarised. Then r²SCAN relaxed it for up to about eight steps at one k-point, with the channel's inner planes held, and lined up the two sides by the potentials at their atoms. The insulator's edges are medians over 6 cells of the glass alone, which PET-MAD quenched and r²SCAN relaxed. They are from PBE0 with 1/ε∞ of exact exchange, in one snapshot of PET-MAD's zero-point and 300 K vibrations. The channel's edges are HSE06's at r²SCAN's lattice, with the valence edge raised as spin–orbit coupling raises r²SCAN's. The code is our DFT code, but for the channel's lattice and spin–orbit shift and the glass's ε∞, which are VASP's.", "check_against_measurements": {"summary": "This method failed its check, against internal photoemission from one group on 12 channels and photoemission from seven groups on silicon. Between channels, a change in the insulator's conduction edge over the channel's valence edge was 0.68 eV off (root mean square), where 0.5 was allowed and predicting no change gives 0.70. A change of insulator was 0.69 eV off for electrons, against 0.64, and 0.87 for holes, against 0.92. Without silica, both were about twice as far off as predicting no change. Against internal photoemission, the conduction edges of insulators other than silica lay 0.5 eV too low on silicon, on average, and 0.5 eV too high on germanium. Barriers for holes were 0.7 eV too high on average, and Al₂O₃'s and HfO₂'s on silicon 0.9 to 2.3 eV too high. Nine of the alloy channels weren't compared, SiGe among them. The channel's gap, which the barrier for electrons subtracts, is unchecked, as are the density, the permittivity and the bonds.", "properties": {}}, "caveats": ["The potential feels no long-range field, and it sets where the ions near the interface end up, and so the interface's dipole. Melting eight pairs again in r²SCAN moved their mean barriers by up to 0.7 eV, and the standard errors leave that out.", "A stack has a gap if r²SCAN gives it over 0.3 eV at its one k-point. The others are averaged in, and the mean is unsound if they are the majority.", "By our own rule, a cell is partly crystallised if its cations' strongest Bragg peak is over half a perfect crystal's. Glassy ones have 0.15 to 0.4 of it, and some lie between.", "The hybrid's gaps of these glasses can miss those of real films by about 2 eV either way. Silica's is 9.9 eV against a measured 8.9 (Afanas'ev and Stesmans, 2000)."], "this_stack": {"electron_barrier_ev": 0.588, "hole_barrier_ev": 3.962, "r2scan_gap_at_one_k_point_ev": 0.458}, "mean_of_all_stacks": {"electron_barrier_ev": 0.532, "hole_barrier_ev": 4.018, "percent_with_a_gap": 50.0}, "partly_crystallised": false, "strongest_bragg_peak_of_the_cations": 0.38, "mean_atom_of_the_channel_faces": {"bonds_to_insulator_anions": 2.0, "bonds_to_insulator_cations": 0.0, "bonds_along_the_face": 0.0, "share_with_under_four_bonds": 0.0}, "largest_force_left_ev_angstrom": 0.123, "quench_ps": 15.0, "structure_from_learned_potential": {"lattice_angstrom": [[10.88, 0.0, 0.0], [0.0, 10.88, 0.0], [0.0, 0.0, 33.75]], "sites_fractional": [["Si", 0.9723, 0.981, 0.407], ["Si", 0.2744, 0.2757, 0.4012], ["Si", 0.977, 0.493, 0.4056], ["Si", 0.2791, 0.7758, 0.4021], ["Si", 0.4805, 0.9834, 0.3997], ["Si", 0.7775, 0.279, 0.4054], ["Si", 0.4826, 0.4821, 0.4082], ["Si", 0.7678, 0.7733, 0.4004], ["Si", 0.1247, 0.3842, 0.3651], ["Si", 0.3762, 0.1304, 0.361], ["Si", 0.1249, 0.8805, 0.3657], ["Si", 0.3821, 0.6259, 0.3645], ["Si", 0.6278, 0.3798, 0.3657], ["Si", 0.8781, 0.1303, 0.3651], ["Si", 0.6264, 0.8796, 0.3608], ["Si", 0.8751, 0.6283, 0.362], ["Si", 0.0046, 0.2525, 0.3239], ["Si", 0.2478, 0.0028, 0.3229], ["Si", 0.0045, 0.7527, 0.3233], ["Si", 0.2512, 0.5046, 0.3236], ["Si", 0.5063, 0.2536, 0.3229], ["Si", 0.7531, 0.0069, 0.3228], ["Si", 0.5031, 0.7493, 0.3223], ["Si", 0.7487, 0.5023, 0.3229], ["Si", 0.125, 0.125, 0.2821], ["Si", 0.375, 0.375, 0.2821], ["Si", 0.125, 0.625, 0.2821], ["Si", 0.375, 0.875, 0.2821], ["Si", 0.625, 0.125, 0.2821], ["Si", 0.875, 0.375, 0.2821], ["Si", 0.625, 0.625, 0.2821], ["Si", 0.875, 0.875, 0.2821], ["Si", 0.0, 0.0, 0.2418], ["Si", 0.25, 0.25, 0.2418], ["Si", 0.0, 0.5, 0.2418], ["Si", 0.25, 0.75, 0.2418], ["Si", 0.5, 0.0, 0.2418], ["Si", 0.75, 0.25, 0.2418], ["Si", 0.5, 0.5, 0.2418], ["Si", 0.75, 0.75, 0.2418], ["Si", 0.125, 0.375, 0.2015], ["Si", 0.375, 0.125, 0.2015], ["Si", 0.125, 0.875, 0.2015], ["Si", 0.375, 0.625, 0.2015], ["Si", 0.625, 0.375, 0.2015], ["Si", 0.875, 0.125, 0.2015], ["Si", 0.625, 0.875, 0.2015], ["Si", 0.875, 0.625, 0.2015], ["Si", 0.0, 0.25, 0.1612], ["Si", 0.25, 0.0, 0.1612], ["Si", 0.0, 0.75, 0.1612], ["Si", 0.25, 0.5, 0.1612], ["Si", 0.5, 0.25, 0.1612], ["Si", 0.75, 0.0, 0.1612], ["Si", 0.5, 0.75, 0.1612], ["Si", 0.75, 0.5, 0.1612], ["Si", 0.125, 0.125, 0.1209], ["Si", 0.375, 0.375, 0.1209], ["Si", 0.125, 0.625, 0.1209], ["Si", 0.375, 0.875, 0.1209], ["Si", 0.625, 0.125, 0.1209], ["Si", 0.875, 0.375, 0.1209], ["Si", 0.625, 0.625, 0.1209], ["Si", 0.875, 0.875, 0.1209], ["Si", 0.993, 0.0052, 0.0806], ["Si", 0.2531, 0.2456, 0.0818], ["Si", 0.9998, 0.4997, 0.0801], ["Si", 0.2484, 0.7506, 0.0794], ["Si", 0.4988, 0.9994, 0.0797], ["Si", 0.7482, 0.2508, 0.0797], ["Si", 0.4926, 0.5063, 0.0822], ["Si", 0.7508, 0.7483, 0.082], ["Si", 0.1257, 0.3673, 0.0429], ["Si", 0.373, 0.1231, 0.039], ["Si", 0.1166, 0.8766, 0.0417], ["Si", 0.3728, 0.6254, 0.0382], ["Si", 0.612, 0.3767, 0.0443], ["Si", 0.8677, 0.1254, 0.0373], ["Si", 0.6247, 0.8686, 0.0419], ["Si", 0.87, 0.6227, 0.0406], ["Si", 0.0212, 0.2306, 0.0004], ["Si", 0.2197, 0.019, 0.002], ["Si", 0.9708, 0.7729, 0.0022], ["Si", 0.2687, 0.468, 0.0032], ["Si", 0.4804, 0.2711, 0.0008], ["Si", 0.7595, 0.9723, 0.9999], ["Si", 0.5241, 0.7285, 0.9995], ["Si", 0.7171, 0.515, 0.0051], ["O", 0.9373, 0.9373, 0.8687], ["O", 0.4059, 0.4616, 0.5697], ["Ga", 0.2404, 0.2784, 0.7115], ["Nb", 0.0212, 0.5464, 0.8286], ["O", 0.1903, 0.8871, 0.7317], ["O", 0.6843, 0.5238, 0.5248], ["Nb", 0.2566, 0.4706, 0.5456], ["O", 0.5524, 0.8639, 0.6482], ["O", 0.6237, 0.621, 0.9873], ["O", 0.6689, 0.3413, 0.823], ["O", 0.07, 0.6853, 0.8705], ["O", 0.7968, 0.1772, 0.5872], ["Ga", 0.282, 0.2006, 0.4871], ["Nb", 0.7297, 0.7913, 0.6204], ["O", 0.067, 0.8272, 0.4957], ["O", 0.2261, 0.9066, 0.882], ["O", 0.3729, 0.3707, 0.9878], ["O", 0.0237, 0.5714, 0.4439], ["Nb", 0.732, 0.3235, 0.5664], ["O", 0.9378, 0.9382, 0.7619], ["Nb", 0.3597, 0.8645, 0.9221], ["O", 0.6957, 0.0216, 0.7269], ["O", 0.8495, 0.9363, 0.6162], ["O", 0.2402, 0.6201, 0.5184], ["Nb", 0.7246, 0.6348, 0.8729], ["O", 0.8192, 0.3159, 0.8896], ["Nb", 0.8852, 0.4125, 0.9276], ["O", 0.6962, 0.7071, 0.4365], ["O", 0.4548, 0.4746, 0.6638], ["O", 0.7526, 0.8132, 0.6774], ["O", 0.4479, 0.2186, 0.4893], ["O", 0.4445, 0.5121, 0.817], ["Ga", 0.5863, 0.097, 0.9299], ["Nb", 0.7693, 0.965, 0.8569], ["O", 0.0104, 0.0348, 0.4504], ["O", 0.2173, 0.2033, 0.4385], ["O", 0.3807, 0.88, 0.4149], ["O", 0.5805, 0.7653, 0.739], ["O", 0.8706, 0.8726, 0.4164], ["Nb", 0.6317, 0.6415, 0.4852], ["O", 0.59, 0.5213, 0.8825], ["O", 0.269, 0.9438, 0.9636], ["Nb", 0.509, 0.5317, 0.6156], ["O", 0.1595, 0.3439, 0.7557], ["O", 0.3873, 0.3177, 0.7352], ["O", 0.6458, 0.628, 0.6263], ["O", 0.1593, 0.8604, 0.8127], ["Ga", 0.4143, 0.8337, 0.6171], ["O", 0.1973, 0.3426, 0.6637], ["O", 0.6861, 0.0027, 0.9605], ["O", 0.7748, 0.4247, 0.9718], ["O", 0.4489, 0.9675, 0.7119], ["O", 0.0268, 0.7166, 0.96], ["O", 0.1908, 0.4761, 0.8238], ["O", 0.52, 0.7491, 0.5066], ["O", 0.8776, 0.3857, 0.419], ["O", 0.3852, 0.2935, 0.8215], ["O", 0.8518, 0.697, 0.5914], ["Ga", 0.5334, 0.8866, 0.5381], ["O", 0.2217, 0.1902, 0.8822], ["O", 0.5885, 0.517, 0.745], ["O", 0.121, 0.1242, 0.9881], ["O", 0.2416, 0.3483, 0.5103], ["Nb", 0.5329, 0.3932, 0.8492], ["O", 0.7216, 0.806, 0.8802], ["O", 0.1423, 0.4182, 0.5848], ["O", 0.3503, 0.5478, 0.752], ["O", 0.5423, 0.0448, 0.4381], ["Nb", 0.8469, 0.6044, 0.5444], ["Nb", 0.3366, 0.8701, 0.83], ["O", 0.2751, 0.1687, 0.595], ["O", 0.1907, 0.5172, 0.965], ["O", 0.8315, 0.1239, 0.8231], ["Nb", 0.5269, 0.6419, 0.7785], ["O", 0.3765, 0.3776, 0.417], ["O", 0.2828, 0.8953, 0.6451], ["O", 0.6745, 0.0782, 0.8838], ["O", 0.87, 0.8746, 0.9885], ["O", 0.0223, 0.6295, 0.7862], ["O", 0.8472, 0.5668, 0.8418], ["O", 0.4078, 0.6705, 0.6075], ["O", 0.7186, 0.2159, 0.4441], ["O", 0.2317, 0.0568, 0.5114], ["O", 0.605, 0.0173, 0.5157], ["O", 0.0157, 0.1738, 0.5275], ["O", 0.4387, 0.817, 0.8719], ["Nb", 0.6134, 0.8854, 0.7029], ["O", 0.0021, 0.5898, 0.5234], ["Nb", 0.3032, 0.4198, 0.7872], ["O", 0.393, 0.9224, 0.5697], ["O", 0.2697, 0.7064, 0.922], ["Ga", 0.0763, 0.8552, 0.8608], ["Ga", 0.0349, 0.2477, 0.779], ["O", 0.5335, 0.5312, 0.4511], ["Nb", 0.3662, 0.159, 0.8661], ["O", 0.8939, 0.1952, 0.7524], ["Ga", 0.2557, 0.0243, 0.5657], ["Nb", 0.1222, 0.6225, 0.9261], ["Nb", 0.2875, 0.9655, 0.6952], ["Ga", 0.8252, 0.2873, 0.8355], ["O", 0.1266, 0.114, 0.7888], ["O", 0.0338, 0.4807, 0.9037], ["O", 0.3828, 0.0316, 0.824], ["O", 0.4758, 0.7963, 0.9589], ["Nb", 0.8157, 0.0494, 0.7675], ["O", 0.6367, 0.6625, 0.8175], ["O", 0.8125, 0.5806, 0.9175], ["O", 0.6119, 0.3853, 0.5999], ["O", 0.7821, 0.7179, 0.5078], ["O", 0.8591, 0.4365, 0.5682], ["O", 0.0207, 0.1737, 0.6188], ["O", 0.2271, 0.7153, 0.4426], ["Ga", 0.4618, 0.4567, 0.7163], ["Nb", 0.156, 0.272, 0.6158], ["O", 0.8892, 0.9787, 0.5343], ["O", 0.3987, 0.7675, 0.7919], ["Nb", 0.5974, 0.1489, 0.4813], ["O", 0.7168, 0.9376, 0.8058], ["O", 0.9788, 0.3012, 0.9603], ["Nb", 0.1104, 0.6743, 0.483], ["O", 0.4326, 0.0397, 0.9097], ["O", 0.0922, 0.9813, 0.5704], ["O", 0.6353, 0.8386, 0.5781], ["O", 0.6767, 0.2643, 0.5189], ["O", 0.2215, 0.1208, 0.6958], ["Ga", 0.1028, 0.9607, 0.7714], ["O", 0.4867, 0.2765, 0.8881], ["Nb", 0.9231, 0.0496, 0.5845], ["O", 0.5563, 0.2217, 0.9638], ["O", 0.9657, 0.3611, 0.8155], ["Nb", 0.0384, 0.0257, 0.5066]]}, "structure_after_r2scan": {"lattice_angstrom": [[10.88, 0.0, 0.0], [0.0, 10.88, 0.0], [0.0, 0.0, 33.75]], "sites_fractional": [["Si", 0.9706, 0.9774, 0.4043], ["Si", 0.2708, 0.2759, 0.4], ["Si", 0.975, 0.4868, 0.4045], ["Si", 0.2753, 0.7761, 0.3988], ["Si", 0.4774, 0.9805, 0.3974], ["Si", 0.7739, 0.2757, 0.4034], ["Si", 0.4822, 0.4781, 0.406], ["Si", 0.7642, 0.7734, 0.3976], ["Si", 0.1229, 0.3834, 0.3641], ["Si", 0.3737, 0.1304, 0.3608], ["Si", 0.1222, 0.88, 0.3637], ["Si", 0.3814, 0.6245, 0.364], ["Si", 0.6264, 0.3776, 0.3644], ["Si", 0.8772, 0.129, 0.3643], ["Si", 0.6242, 0.8798, 0.3589], ["Si", 0.8741, 0.6258, 0.3621], ["Si", 0.0036, 0.2516, 0.3231], ["Si", 0.2476, 0.0025, 0.3221], ["Si", 0.0022, 0.7503, 0.3225], ["Si", 0.2507, 0.5036, 0.323], ["Si", 0.5044, 0.2519, 0.3222], ["Si", 0.7528, 0.0065, 0.3218], ["Si", 0.5016, 0.7479, 0.3214], ["Si", 0.7483, 0.5011, 0.3223], ["Si", 0.125, 0.125, 0.2821], ["Si", 0.375, 0.375, 0.2821], ["Si", 0.125, 0.625, 0.2821], ["Si", 0.375, 0.875, 0.2821], ["Si", 0.625, 0.125, 0.2821], ["Si", 0.875, 0.375, 0.2821], ["Si", 0.625, 0.625, 0.2821], ["Si", 0.875, 0.875, 0.2821], ["Si", 0.0, 0.0, 0.2418], ["Si", 0.25, 0.25, 0.2418], ["Si", 0.0, 0.5, 0.2418], ["Si", 0.25, 0.75, 0.2418], ["Si", 0.5, 0.0, 0.2418], ["Si", 0.75, 0.25, 0.2418], ["Si", 0.5, 0.5, 0.2418], ["Si", 0.75, 0.75, 0.2418], ["Si", 0.125, 0.375, 0.2015], ["Si", 0.375, 0.125, 0.2015], ["Si", 0.125, 0.875, 0.2015], ["Si", 0.375, 0.625, 0.2015], ["Si", 0.625, 0.375, 0.2015], ["Si", 0.875, 0.125, 0.2015], ["Si", 0.625, 0.875, 0.2015], ["Si", 0.875, 0.625, 0.2015], ["Si", 0.0, 0.25, 0.1612], ["Si", 0.25, 0.0, 0.1612], ["Si", 0.0, 0.75, 0.1612], ["Si", 0.25, 0.5, 0.1612], ["Si", 0.5, 0.25, 0.1612], ["Si", 0.75, 0.0, 0.1612], ["Si", 0.5, 0.75, 0.1612], ["Si", 0.75, 0.5, 0.1612], ["Si", 0.125, 0.125, 0.1209], ["Si", 0.375, 0.375, 0.1209], ["Si", 0.125, 0.625, 0.1209], ["Si", 0.375, 0.875, 0.1209], ["Si", 0.625, 0.125, 0.1209], ["Si", 0.875, 0.375, 0.1209], ["Si", 0.625, 0.625, 0.1209], ["Si", 0.875, 0.875, 0.1209], ["Si", 0.9961, 0.0025, 0.0805], ["Si", 0.2551, 0.2442, 0.0817], ["Si", 0.0017, 0.4982, 0.0802], ["Si", 0.2506, 0.7488, 0.0794], ["Si", 0.5009, 0.9976, 0.0797], ["Si", 0.7506, 0.2488, 0.0798], ["Si", 0.4963, 0.5028, 0.0817], ["Si", 0.7525, 0.7466, 0.0817], ["Si", 0.1286, 0.3671, 0.0427], ["Si", 0.377, 0.1221, 0.0388], ["Si", 0.1208, 0.8743, 0.041], ["Si", 0.3757, 0.6239, 0.038], ["Si", 0.6169, 0.3737, 0.0432], ["Si", 0.8712, 0.1236, 0.0372], ["Si", 0.6281, 0.8686, 0.0414], ["Si", 0.8731, 0.6205, 0.04], ["Si", 0.0269, 0.2271, 0.0013], ["Si", 0.224, 0.0188, 0.0021], ["Si", 0.9736, 0.7713, 0.0024], ["Si", 0.2748, 0.4647, 0.0033], ["Si", 0.4842, 0.2686, 0.9999], ["Si", 0.7653, 0.9706, 0.9996], ["Si", 0.5296, 0.725, 0.0001], ["Si", 0.7211, 0.5136, 0.0041], ["O", 0.9537, 0.9257, 0.8665], ["O", 0.3583, 0.4665, 0.573], ["Ga", 0.2479, 0.2729, 0.7101], ["Nb", 0.0408, 0.5349, 0.8299], ["O", 0.2084, 0.8772, 0.7281], ["O", 0.6781, 0.5331, 0.528], ["Nb", 0.2144, 0.47, 0.5445], ["O", 0.5666, 0.8651, 0.6479], ["O", 0.6274, 0.6184, 0.9858], ["O", 0.6897, 0.3286, 0.82], ["O", 0.0876, 0.6766, 0.869], ["O", 0.7771, 0.1722, 0.5799], ["Ga", 0.2665, 0.1981, 0.486], ["Nb", 0.7224, 0.7832, 0.6171], ["O", 0.0655, 0.8171, 0.4969], ["O", 0.2425, 0.9042, 0.8797], ["O", 0.3777, 0.3687, 0.9864], ["O", 0.0254, 0.5556, 0.4447], ["Nb", 0.7145, 0.3232, 0.5618], ["O", 0.9586, 0.9257, 0.7619], ["Nb", 0.3683, 0.8651, 0.9232], ["O", 0.7259, 0.0074, 0.7234], ["O", 0.8243, 0.934, 0.6102], ["O", 0.2493, 0.6072, 0.5101], ["Nb", 0.7428, 0.6256, 0.8713], ["O", 0.8285, 0.3101, 0.8893], ["Nb", 0.8943, 0.4068, 0.9278], ["O", 0.6858, 0.7147, 0.4338], ["O", 0.4443, 0.4796, 0.6613], ["O", 0.7617, 0.7912, 0.6725], ["O", 0.4331, 0.2041, 0.4866], ["O", 0.4659, 0.4985, 0.8145], ["Ga", 0.5974, 0.0968, 0.9287], ["Nb", 0.7861, 0.9582, 0.856], ["O", 0.0084, 0.0264, 0.4488], ["O", 0.2061, 0.2084, 0.4371], ["O", 0.3762, 0.8791, 0.4128], ["O", 0.6014, 0.7553, 0.7373], ["O", 0.8678, 0.8708, 0.414], ["Nb", 0.6374, 0.6325, 0.4814], ["O", 0.6113, 0.5079, 0.8799], ["O", 0.2768, 0.9483, 0.9626], ["Nb", 0.4909, 0.5322, 0.6116], ["O", 0.175, 0.3333, 0.7564], ["O", 0.3969, 0.3159, 0.732], ["O", 0.6365, 0.6217, 0.6211], ["O", 0.1796, 0.8466, 0.8109], ["Ga", 0.4371, 0.8418, 0.6104], ["O", 0.1787, 0.33, 0.6651], ["O", 0.6963, 0.0036, 0.9593], ["O", 0.7767, 0.4261, 0.969], ["O", 0.471, 0.9563, 0.7122], ["O", 0.0302, 0.7125, 0.9601], ["O", 0.2107, 0.4636, 0.8233], ["O", 0.5364, 0.7519, 0.5018], ["O", 0.874, 0.3813, 0.418], ["O", 0.406, 0.2814, 0.818], ["O", 0.8397, 0.696, 0.5828], ["Ga", 0.529, 0.8896, 0.5328], ["O", 0.2372, 0.1842, 0.8762], ["O", 0.6005, 0.5079, 0.7408], ["O", 0.1254, 0.1221, 0.9868], ["O", 0.2198, 0.3391, 0.5124], ["Nb", 0.5549, 0.3805, 0.8469], ["O", 0.7352, 0.7978, 0.8759], ["O", 0.1104, 0.4024, 0.5862], ["O", 0.3645, 0.543, 0.7512], ["O", 0.5404, 0.0363, 0.4367], ["Nb", 0.8586, 0.5872, 0.5406], ["Nb", 0.3567, 0.8572, 0.8298], ["O", 0.2559, 0.1633, 0.5937], ["O", 0.1975, 0.5116, 0.9641], ["O", 0.8547, 0.1142, 0.8227], ["Nb", 0.5461, 0.6313, 0.7762], ["O", 0.3748, 0.3761, 0.416], ["O", 0.3091, 0.9019, 0.6421], ["O", 0.6888, 0.0689, 0.8827], ["O", 0.8746, 0.8725, 0.987], ["O", 0.0418, 0.6144, 0.7868], ["O", 0.8652, 0.5526, 0.8408], ["O", 0.4049, 0.6785, 0.6049], ["O", 0.7127, 0.2118, 0.442], ["O", 0.2125, 0.0549, 0.5102], ["O", 0.6104, 0.0213, 0.5146], ["O", 0.9857, 0.1522, 0.5281], ["O", 0.4505, 0.8064, 0.8729], ["Nb", 0.633, 0.8764, 0.7016], ["O", 0.0318, 0.5668, 0.5287], ["Nb", 0.3216, 0.4102, 0.7859], ["O", 0.3859, 0.9267, 0.5635], ["O", 0.2715, 0.7107, 0.9237], ["Ga", 0.0953, 0.8469, 0.8592], ["Ga", 0.055, 0.2347, 0.7806], ["O", 0.54, 0.5222, 0.4492], ["Nb", 0.3829, 0.1481, 0.8626], ["O", 0.9173, 0.1825, 0.7523], ["Ga", 0.2418, 0.0191, 0.5643], ["Nb", 0.1288, 0.6195, 0.9272], ["Nb", 0.3108, 0.9583, 0.6936], ["Ga", 0.8441, 0.2766, 0.836], ["O", 0.1497, 0.1005, 0.7868], ["O", 0.0413, 0.4763, 0.9034], ["O", 0.4049, 0.0174, 0.8219], ["O", 0.4818, 0.7949, 0.9594], ["Nb", 0.8372, 0.0379, 0.7667], ["O", 0.6584, 0.6466, 0.8144], ["O", 0.8272, 0.5811, 0.9164], ["O", 0.5903, 0.3845, 0.5938], ["O", 0.8187, 0.666, 0.4933], ["O", 0.8559, 0.4219, 0.5621], ["O", 0.0006, 0.1619, 0.617], ["O", 0.2161, 0.7185, 0.439], ["Ga", 0.4683, 0.4564, 0.7129], ["Nb", 0.1365, 0.2618, 0.6165], ["O", 0.8805, 0.951, 0.5315], ["O", 0.4196, 0.7541, 0.7917], ["Nb", 0.5881, 0.1465, 0.4781], ["O", 0.7342, 0.9332, 0.8042], ["O", 0.9831, 0.2967, 0.9605], ["Nb", 0.1129, 0.6658, 0.4804], ["O", 0.4459, 0.034, 0.9076], ["O", 0.0795, 0.9715, 0.5695], ["O", 0.6018, 0.833, 0.5785], ["O", 0.6568, 0.2776, 0.5139], ["O", 0.249, 0.1139, 0.6949], ["Ga", 0.1252, 0.9465, 0.7696], ["O", 0.5066, 0.2626, 0.8847], ["Nb", 0.9087, 0.0471, 0.5787], ["O", 0.5563, 0.2197, 0.9618], ["O", 0.9865, 0.3478, 0.8168], ["Nb", 0.027, 0.007, 0.5044]]}, "definitions": "The barrier for holes is the channel's valence edge less the insulator's, and that for electrons is the insulator's conduction edge less the channel's. By our own rule, the glass's valence edge passes over one filled level for every 20 anions, which in oxides usually puts it 0.2 to 0.7 eV under the highest, and with nitrogen can put it further. Its conduction edge passes over up to as many empty levels that are spread over fewer than ten atoms.", "run_times": ["r²SCAN and HSE06 on the channel's crystal in our DFT code (8 atoms): 26 s on 16 vCPUs (Intel Xeon).", "melt, quench and vibrations of the glass with PET-MAD, 6 runs (96 atoms): 2,056 to 3,158 s each on 4 vCPUs (AMD EPYC).", "r²SCAN relaxation of the glass in our DFT code, 6 runs (96 atoms): 209 to 588 s each on 16 vCPUs (AMD EPYC, Intel Xeon).", "levels of the glass in our DFT code, once with HSE06 and twice with dielectric-dependent PBE0, 6 runs (96 atoms): 271 to 577 s each on 16 vCPUs (AMD EPYC, Intel Xeon).", "melt and quench of the insulator on the channel with PET-MAD, 10 runs (219 atoms): 1,063 to 1,536 s each on 16 vCPUs (AMD EPYC).", "r²SCAN relaxation of the stack in our DFT code, 10 runs (219 atoms): 153 to 436 s each on 16 vCPUs (AMD EPYC, Intel Xeon)."]}